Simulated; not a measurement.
{"formula": "AlOsO4", "space_group": "I4_1md", "property": "refractive index and optical absorption", "method": {"name": "r²SCAN by independent particles, moved to HSE06's gap, without excitons, local fields, phonons or spin–orbit coupling", "program": "dft", "known_error": "Our tests don't cover a spectrum that fails its checks."}, "notes": ["Optical spectrum by independent particles, in the DFT code with r²SCAN, without excitons, local fields, phonons or spin–orbit coupling. Every transition is moved up by 1.27 eV, which makes the least direct gap 1.37 eV, as in HSE06. That is also its band gap.", "Coordinates of k are in the reciprocal axes of the conventional cell.", "The remaining notes are on the crystal's structure and ground state.", "The ground state's two gaps alone don't show whether spin–orbit coupling has inverted the bands.", "The magnetic orders were compared without spin–orbit coupling, which is strong on Os, and can change which is lowest.", "r²SCAN can choose the wrong magnetic order, or give one to a crystal that really has none."], "caution": "Some of these results are doubtful; see the notes after them.", "values": {"refractive_index_at_589_nm": null, "onset_of_direct_absorption_at_1_per_μm_eV": null}, "structure": {"cell": {"a": 6.348, "c": 5.893}, "sites": [["Al", "4a", 0, 0, 0], ["Os", "4a", 0, 0, 0.4883], ["O", "8b", 0, 0.192, 0.7488], ["O", "8b", 0, 0.1984, 0.2402]], "relaxed_in": "r²SCAN", "starting_structure": "a calculated one from the Open Quantum Materials Database"}, "ground_state": {"method": "r²SCAN", "program": "dft", "energy_above_hull_meV_per_atom": 0, "magnetic_order": "antiferromagnetic"}, "notes_on_the_results": {"notes": ["The unshifted direct gap is under 0.15 eV. The dipoles grow as one over that gap, and a shift doesn't shrink them, so the absorption near the edge can be far too high. So none of the figures in these notes is given as a value.", "The transition across r²SCAN's least direct gap, at the zone-boundary point k = (1, 0, 0), is forbidden or nearly so: its Kane energy 2|p|²/m is under 0.01 eV. No transition at that point up to 3.0 eV higher has a mean Kane energy of 1 eV.", "Averaged over polarisations, absorption reaches 1 per μm (10⁴ cm⁻¹) at 2.07 eV, which is 0.70 eV above the band gap of 1.37 eV, and 10 per μm at 2.39 eV. At 589 nm (2.10 eV) it is 1.8 per μm. Direct absorption that is under 1 per μm, but can still matter in a thick piece, begins at the least direct gap of 1.37 eV.", "Some polarisation reaches 1 per μm at 2.07 eV, and at 2.17 eV all of them do, a spread of 0.10 eV. By axis, it is first reached at 2.07 eV across c and 2.17 eV along c.", "Up to 8 eV, the mean ε₂, smoothed by 0.1 eV, has peaks of 9.3 at 3.2 eV and 6.1 at 4.9 eV.", "With the ions held, the mean permittivity is 6.82 in the static limit, for a long-wave index of 2.61 and a birefringence of 0.026. At 589 nm the mean refractive index is 3.17 (3.29 across c and 2.92 along c), with a birefringence of 0.375. That photon's energy lies above the direct gap, so the index there is the real part of a complex one, and can change fast with the wavelength. The mean index rises by 0.3881 from 656 to 486 nm, for an Abbe number of 5.6, which doesn't count, since the crystal absorbs at or near those wavelengths.", "Sunlight (AM1.5G) offers 34.0 mA/cm² above the band gap of 1.37 eV, of which a film 500 nm thick on a mirror, with no reflection at its front, absorbs 16.9. With only the radiative loss of a perfect absorber with that gap, the film's efficiency would be 16.5%.", "The shift exceeds the gap that it corrects, so the strength of the absorption near the edge is uncertain. In a magnet one shift for all transitions is crude, and those within an ion's own shell, which colour many such crystals, are missing. If p, d or f levels of Os form a band edge, spin–orbit coupling mixes them, which can brighten a weak or forbidden transition, though not one that parity forbids, and can shrink the spread between polarisations.", "HSE06 can hold up moments and open a false gap in a compound of a 4d or 5d metal that is really a metal, as many ruthenates and molybdates are.", "The remaining notes are on the crystal's structure and ground state.", "Without a U, the gap in r²SCAN of a compound with moments on an open d shell can be several times too narrow."]}, "run_times": {"this_property": ["HSE06 single point (12 atoms, 4×4×4 k-mesh, spin-polarised): 30 s on 16 vCPUs (Intel Xeon).", "r²SCAN single point with independent-particle optics (12 atoms, 7×7×7 k-mesh, 83 bands, k·p interpolation between the k-points, spin-polarised): 2.5 min on 4 vCPUs (Intel Xeon).", "r²SCAN single point with independent-particle optics (12 atoms, 7×7×7 k-mesh, 1 k-point for the optics, 24 empty bands, spin-polarised): 2.3 min on 4 vCPUs (Intel Xeon).", "Together these used 27 vCPU-minutes."]}}